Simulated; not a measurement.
{"formula": "LiCuZrSe3", "space_group": "P2_1/m", "property": "band gap", "method": {"name": "HSE06, without phonons or spin–orbit coupling, but for the values that name the coupling", "program": "dft", "known_error": "In our tests on nine compounds of Cu with an early transition metal, HSE06 was usually too wide, by 0.3 eV on average, and in two such oxides of Ag it was within 0.25."}, "notes": ["Coordinates of k are in the reciprocal axes of the conventional cell."], "values": {"band_gap_eV": 0.82, "gap_type": "indirect", "valence_top_at": "Γ", "conduction_bottom_at": "zone-boundary point k = (0, 0, 0.5)", "least_direct_gap_eV": 0.88, "least_direct_gap_at": "zone-boundary point k = (0, 0, 0.5)", "band_gap_with_spin_orbit_eV": 0.81}, "structure": {"cell": {"a": 7.521, "b": 3.791, "c": 9.123, "beta": 104.25}, "sites": [["Li", "2e", 0.2352, 0.25, 0.2888], ["Cu", "2e", 0.0844, 0.25, 0.5898], ["Zr", "2e", 0.6865, 0.25, 0.177], ["Se", "2e", 0.0746, 0.25, 0.8498], ["Se", "2e", 0.5815, 0.25, 0.855], ["Se", "2e", 0.7391, 0.25, 0.4738]], "relaxed_in": "r²SCAN", "starting_structure": "a calculated one from the Alexandria database"}, "ground_state": {"method": "r²SCAN", "program": "dft", "energy_above_hull_meV_per_atom": 6, "band_gap_eV": 0.3, "magnetic_order": "none"}, "notes_on_the_results": {"notes": ["The gap with spin–orbit coupling is HSE06's, less the 0.01 eV that the coupling takes from the gap in r²SCAN on this structure."]}, "run_times": {"this_property": ["HSE06 single point with band energies (12 atoms, 70 k-points, bands at 2 k-points): 63 s on 16 vCPUs (Intel Xeon).", "HSE06 single point (12 atoms, 70 k-points): 56 s on 16 vCPUs (Intel Xeon).", "r²SCAN+SOC single point with band energies (12 atoms, 60 k-points, with a search for the band edges over many further k-points): 22 s on 16 vCPUs (Intel Xeon).", "Together these used 38 vCPU-minutes.", "Of these, the runs added for a study of the band edges with spin–orbit coupling (methods run: r²SCAN+SOC) used 5.9 vCPU-minutes.", "A calculation may also rest on runs that weren't added for it."]}}